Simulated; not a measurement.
{"material": "amorphous Ga₄₃Ge₃₀Zn₂₇ oxide", "nominal_atomic_percent": {"Ga": 17.1, "Ge": 11.93, "O": 60.24, "Zn": 10.74}, "how_its_cells_were_made": "The learned potential PET-MAD-S 1.6 cooled 6 melts of about 101 atoms (starting temperature 3200 to 3500 K) at 71 to 77 K/ps, with its pressure corrected to DFT's, to 45% of their starting temperature, and then to 300 K in a few ps. VASP, in r²SCAN+rVV10 without spin, then relaxed each glass's atoms and volume at 0 K. Springs kept the hot anions from pairing. So fast a quench leaves more disorder than a real glass has, and the composition may really crystallise or unmix.", "cell": "Number 3 of 6. One cell's values scatter about the glass's.", "atoms_in_the_cell": {"Ga": 18, "Ge": 12, "O": 62, "Zn": 11}, "structure": {"method": "A learned potential's quench, last relaxed in r²SCAN+rVV10 by our DFT code.", "cubic_cell_side_angstrom": 10.785, "positions_angstrom": {"Ga": [[6.2, 3.32, 4.23], [7.03, 8.71, 3.8], [1.61, 3.47, 7.64], [4.57, 0.94, 10.16], [7.55, 0.05, 9.39], [8.61, 9.67, 1.39], [4.41, 6.95, 3.83], [2.14, 7.35, 9.02], [2.02, 6.92, 5.75], [7.89, 8.72, 6.91], [10.49, 5.71, 8.0], [9.69, 1.77, 2.45], [4.73, 6.42, 10.18], [4.43, 4.32, 7.79], [10.7, 10.31, 6.24], [7.01, 2.99, 8.91], [2.07, 9.55, 3.72], [6.45, 2.5, 1.41]], "Ge": [[0.9, 5.28, 0.48], [5.31, 6.91, 6.92], [3.13, 4.24, 4.77], [7.81, 5.19, 6.38], [3.4, 3.71, 10.66], [4.76, 10.72, 2.39], [8.01, 0.64, 5.01], [4.5, 9.97, 7.77], [0.86, 1.97, 4.71], [1.85, 10.24, 8.96], [0.73, 0.05, 1.12], [8.72, 4.2, 0.57]], "O": [[8.35, 5.74, 1.32], [8.37, 9.44, 8.51], [6.36, 3.96, 2.52], [8.26, 1.61, 8.82], [3.23, 0.19, 3.22], [5.7, 10.57, 9.02], [1.01, 8.75, 9.64], [3.98, 5.21, 3.59], [5.68, 8.56, 7.44], [1.16, 9.41, 2.03], [7.27, 10.37, 0.38], [1.1, 5.84, 9.64], [3.95, 7.14, 5.7], [7.98, 3.79, 7.41], [1.52, 0.44, 10.44], [10.27, 2.85, 3.99], [2.92, 3.57, 8.97], [8.65, 8.7, 2.96], [5.78, 5.19, 6.72], [4.37, 10.36, 0.68], [9.65, 8.79, 6.19], [3.23, 7.35, 10.6], [9.2, 8.23, 0.38], [1.27, 6.76, 7.41], [5.57, 1.45, 2.63], [9.53, 6.25, 3.67], [2.97, 4.28, 6.61], [7.28, 9.78, 5.34], [4.85, 4.65, 10.53], [4.45, 10.75, 6.25], [10.75, 3.87, 8.24], [6.09, 2.06, 10.47], [3.31, 8.18, 3.05], [5.86, 9.4, 2.6], [7.53, 4.55, 4.76], [4.59, 3.14, 5.06], [3.61, 2.14, 0.6], [1.23, 8.38, 4.93], [2.25, 2.84, 4.0], [6.8, 1.84, 5.28], [9.78, 0.26, 1.05], [0.68, 10.76, 7.79], [7.28, 6.99, 6.5], [6.21, 7.37, 10.52], [10.45, 4.04, 0.54], [7.67, 4.36, 10.0], [8.4, 2.67, 1.42], [0.79, 6.59, 1.6], [2.29, 4.36, 1.04], [3.37, 0.5, 8.76], [9.32, 0.86, 6.16], [9.24, 6.73, 8.83], [1.58, 5.35, 4.82], [8.54, 0.64, 3.36], [0.87, 0.19, 4.69], [0.86, 2.35, 6.4], [3.04, 8.94, 8.18], [6.25, 7.05, 3.82], [0.82, 1.49, 2.17], [4.25, 6.25, 8.34], [5.37, 2.76, 8.02], [9.62, 5.57, 6.27]], "Zn": [[9.91, 8.51, 9.33], [9.51, 2.46, 7.48], [9.75, 7.14, 1.94], [7.5, 5.64, 3.12], [10.05, 7.64, 4.78], [5.07, 1.72, 6.34], [8.0, 6.74, 10.29], [10.44, 4.8, 4.56], [2.29, 7.83, 1.41], [2.72, 2.04, 2.31], [5.81, 9.09, 0.34]]}}, "density": {"method": "The volume that VASP's r²SCAN+rVV10 gave after the learned potential's quench.", "known_error": "It was 4% from the measured density (root mean square) in 45 oxide glasses and dense films.", "g_per_cm3": 5.08}, "thermal_conductivity": {"method": "Calculated by the harmonic theory of Allen and Feldman, in r²SCAN+rVV10 without spin, by our plane-wave PAW DFT code. That relaxed the cell's atoms again at its volume, to 0.003 eV/Å, and found its force constants by perturbation theory, at 500 eV and Γ. They were interpolated to 4×4×4 wavevectors, with the long-ranged forces of the Born charges. A mode's diffusivity sums its couplings to the others by the heat flux, and we gave that sum's delta function a Gaussian's standard deviation of 1 meV, which is four spacings of the lower half of the modes. The modes have Bose–Einstein statistics, and the structure is frozen at every temperature. Anharmonicity, the long free paths of sound waves, any electrons' heat and a film's interfaces are left out.", "known_error": "It usually reads low, and it failed its check on films. For about 55 bulk oxide glasses at room temperature, it gave a median 0.8 of the measured value, and 0.65 to 1.1 for eight in ten. About a quarter of those were measured as diffusivities, which we multiplied by our own heat capacities. For 19 oxide and nitride films the median was 0.8 too, but that range was 0.5 to 1.6, and it predicted the changes between one laboratory's films no better than assuming none. In–Zn and In–Ga–Zn oxides read 0.45 to 0.75, and no oxide of Hf or Zr could be checked. Other temperatures are nearly unchecked, and the cold values can be much lower still, as Si₃N₄'s was at 100 K.", "at_300_k_w_per_m_k": 0.791, "along_x_y_and_z_at_300_k_w_per_m_k": [0.831, 0.803, 0.738], "by_temperature_w_per_m_k": {"100 K": 0.462, "150 K": 0.599, "200 K": 0.687, "250 K": 0.748, "300 K": 0.791, "400 K": 0.844, "500 K": 0.875, "600 K": 0.893}}, "dielectric_response": {"method": "Perturbation theory in r²SCAN+rVV10 by our DFT code, on a shifted 2×2×2 mesh, with the ions' part from the harmonic modes at Γ. One soft mode can dominate that part in a cell.", "known_error": "These weren't themselves checked against measurements. In 356 oxide cells both constants were a median 2% above those of a method in VASP, whose static constant erred by about 25% against measured oxides. That one was 1.6 to 1.8 times too high for five of nine films with much La or Zr, and only 0.4 to 0.6 of the four highest measured constants, those of Nb₂O₅, SrTa₂O₆, LaLuO₃ and a bismuth borate.", "electronic_dielectric_constant": 3.52, "static_dielectric_constant": 12.1, "mean_born_charges_e": {"Ga": 2.97, "Ge": 3.45, "O": -1.91, "Zn": 2.15}}, "run_times": ["r²SCAN+rVV10 relaxation, perturbation theory with a field and Allen–Feldman sums in our DFT code (103 atoms): 605 s on 16 vCPUs (AMD EPYC)."]}